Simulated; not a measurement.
{"formula": "CaY", "space_group": "P-3m1", "property": "magnetic ground state among collinear orders", "method": {"name": "r²SCAN", "program": "dft", "known_error": "On metals with no moment on V to Ni or in an f shell in our tests, it told rightly whether a magnet has a net moment or is an antiferromagnet in 4 of 7, gave moments to 7 of 18 that have no magnetic order, and made weak magnets' moments several times too large. Its competing phases and elements may have used any of our builds. Put on one zero, their energies agreed within 0.13 meV per atom in nine of ten, but about one magnetic run in fifty ended in another state."}, "notes": ["The moments are spins alone, and a site's is that within a sphere whose radius is about 0.4 of its atom's shortest bond.", "r²SCAN can give a metal moments that are too large, or that the real one lacks, and can choose the wrong order."], "caution": "Some of these results are doubtful; see the notes after them.", "structure": {"cell": {"a": 3.739, "c": 12.321}, "sites": [["Ca", "2d", "1/3", "2/3", 0.1352], ["Y", "2d", "1/3", "2/3", 0.6146]], "relaxed_in": "r²SCAN", "starting_structure": "a calculated one from the Alexandria database"}, "values": {"magnetic_order": "ferromagnetic", "kind_of_order_is_decided_in_this_method": true, "net_moment_μB_per_formula_unit": 0.67, "magnetisation_T": 0.1, "site_moments_μB": {"Y": 0.35}, "spin_polarisation_at_fermi_level_percent": -32, "list_of_orders": [{"order": "parallel spins", "energy_meV_per_magnetic_atom": 0}, {"order": "spins opposed in all of the Y–Y pairs at 3.56 Å, all at 5.16 Å and none at 9.75 Å (0.2 μB on Y)", "energy_meV_per_magnetic_atom": 10.6}, {"order": "spins opposed in none of the Y–Y pairs at 3.56 Å, none at 5.16 Å and all at 9.75 Å", "energy_meV_per_magnetic_atom": 20}, {"order": "spins opposed in all of the Y–Y pairs at 3.56 Å, all at 5.16 Å and all at 9.75 Å (0.2 μB on Y)", "energy_meV_per_magnetic_atom": 21}]}, "ground_state": {"method": "r²SCAN", "program": "dft", "energy_above_hull_meV_per_atom": 43}, "notes_on_the_results": {"notes": ["By their coarse meshes of k-points, the list's energies can be several meV off.", "The polarisation is averaged over about 0.1 eV, and is negative since it favours the minority spin.", "This is the lowest state found from ten collinear starts. The list's distances and energies, per Y, are from rougher runs with fewer k-points, on the structure relaxed from parallel spins. With the two compared states relaxed and with the full k-points, the best other state lies 10.3 meV per Y higher. The list leaves out further states, from +42 up."]}}